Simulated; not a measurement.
{"formula": "ScMg", "space_group": "Pmmn", "property": "a calculation that gave no result", "of": {"calculation": "magnetocrystalline anisotropy", "settings": {"functional": "r2SCAN", "self-consistent": false}}, "method": {"name": "magnetocrystalline anisotropy, for the crystal as relaxed in r²SCAN", "program": "dft"}, "caution": "The crystal's structure or ground state is in some doubt; see the notes after the results.", "structure": {"origin_choice": 2, "cell": {"a": 3.405, "b": 5.145, "c": 10.777}, "sites": [["Sc", "2a", 0.25, 0.25, 0.0355], ["Sc", "2b", 0.25, 0.75, 0.2242], ["Mg", "2a", 0.25, 0.25, 0.5219], ["Mg", "2b", 0.25, 0.75, 0.7163]], "relaxed_in": "r²SCAN", "starting_structure": "a calculated one from the Open Quantum Materials Database"}, "ground_state": {"method": "r²SCAN", "program": "dft", "energy_above_hull_meV_per_atom": 14, "magnetic_order": "ferromagnetic", "kind_of_order_is_decided_in_this_method": false}, "notes_on_the_results": {"notes": ["The anisotropy is not settled, since the spins' response to spin–orbit coupling could not be solved.", "The remaining notes are on the crystal's structure and ground state.", "The crystal lies 14 meV per atom above another structure of this formula, one from the Materials Project in space group Pm-3m.", "The magnetic order is undecided, since the lowest states are too close to rank with confidence. DFT often gives a metal weak moments that the real one lacks, so this one's may not be real."]}, "run_times": {"this_calculation": ["r²SCAN single point with force-theorem magnetic anisotropy, stopped by an error (8 atoms, 216 k-points, spin-polarised): 36 s on 16 vCPUs (Intel Xeon)."]}}